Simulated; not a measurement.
{"formula": "HgZn3Se4", "space_group": "Pmn2_1", "property": "vacancy", "of": {"defect": "Se vacancy", "site": ["Se", "4b", 0.2364, 0.6579, 0.3583], "charge": 0}, "method": {"name": "r²SCAN+rVV10 supercell, relaxed in a fixed cell", "program": "dft", "known_error": "In 25 pure metals the vacancy's energy was 0.3 eV from the measured one on average and up to 1.1 eV off, and five vacancies other than O's in compounds with a gap were 0.2 to 1.1 eV too low; no alloy or metallic compound was checked, and of magnetic compounds only two oxides, whose O vacancies were 0.3 and 0.9 eV too high."}, "notes": ["It is in a supercell of 64 atoms that repeats every 12.7 Å.", "In the compound the chemical potential of Se is at most its element's, and wherever it is lower, the vacancy costs less by as much.", "Only the neutral defect was calculated, though in a crystal with a gap a charged one may cost less.", "An element's sites are numbered in the order in which the structure lists them.", "The values leave out spin–orbit coupling.", "The remaining notes are on the crystal's structure and ground state.", "Without spin–orbit coupling, a narrow gap in r²SCAN+rVV10 of a compound of Sb, Te, Hg or Tl can be too wide as well as too narrow."], "values": {"formation_energy_with_its_atom_put_in_its_element_eV": 2.39, "the_same_with_no_atom_moved_eV": 4.09, "element_as": "trigonal Se (space group P3_121)", "change_of_net_moment_muB": 0.0}, "structure": {"cell": {"a": 8.127, "b": 7.031, "c": 6.69}, "sites": [["Hg", "2a", 0, 0.1651, 0], ["Zn", "2a", 0, 0.8261, 0.4948], ["Zn", "4b", 0.2495, 0.3357, 0.4927], ["Se", "2a", 0, 0.161, 0.3953], ["Se", "2a", 0, 0.8109, 0.86], ["Se", "4b", 0.2364, 0.6579, 0.3583]], "relaxed_in": "r²SCAN+rVV10", "starting_structure": "a calculated one from the Alexandria database"}, "ground_state": {"method": "r²SCAN+rVV10", "program": "dft", "energy_above_hull_meV_per_atom": 15, "magnetic_order": "none"}, "notes_on_the_results": {"notes": ["Of the sites that DFT relaxed, the cheapest is Se3.", "Relaxing moves the nearest atoms: 3 Zn by 0.04 to 0.40 Å outwards; 1 Hg by 1.65 Å inwards. The distances that shorten by 0.4 Å or more, to under 3.6 Å, are 1 Hg–Zn from 4.06 to 2.83 Å, 1 Hg–Zn from 4.06 to 3.02 Å and 1 Hg–Zn from 4.13 to 3.35 Å.", "The crystal's gap in r²SCAN+rVV10 is 1.12 eV, and the vacancy leaves no level deep in it, and no free electrons or holes. Its filled levels lie in the valence band or near it, so any electrons that it frees lie that low, which doesn't rule out a deep donor.", "A learned potential (PET-OMat) gave DFT its first guesses, and found no other low minimum by pushing the atoms around this vacancy. From the undistorted crystal, DFT reached the same energy. Also relaxed: Se2, 0.05 eV higher (its largest move is Hg's 1.77 Å and its shortest new contact is Hg–Zn at 3.01 Å); Se1, 0.06 eV higher (its largest move is Hg's 1.84 Å and its shortest new contact is Hg–Zn at 2.90 Å)."]}, "run_times": {"this_property": ["The learned potential PET-OMat, relaxations of a supercell with a vacancy (63 atoms, 3 defect positions): 67 s on 16 vCPUs (AMD EPYC).", "r²SCAN+rVV10 relaxation in a fixed cell, 7 runs (4 k-points): from 31 s (63 atoms, 5 steps) to 73 s (63 atoms, 14 steps) on 16 vCPUs (AMD EPYC), summing to 5.8 min.", "r²SCAN+rVV10 single point, 18 runs (63 atoms): from 23 s (4 k-points) to 66 s (16 k-points) on 16 vCPUs (AMD EPYC), summing to 12 min.", "r²SCAN+rVV10 single point, 2 runs (16 atoms): 13 s (16 k-points) and 28 s (64 k-points) on 4 vCPUs (AMD EPYC).", "Together these used 5.1 vCPU-hours.", "Its runs, timed or not, include those on the perfect crystal, but not any shared ones behind its element's energy."]}}